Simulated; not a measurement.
{"formula": "Sc2Pd2BiSb", "space_group": "Pm", "property": "band gap", "method": {"name": "HSE06, without phonons or spin–orbit coupling, but for the values that name the coupling", "program": "dft", "known_error": "In our tests on nine compounds of Pd, Pt or Ir without moments, none an oxide, fluoride or chloride, HSE06 missed the measured gap by 0.3 eV on average, either way."}, "notes": ["The change that spin–orbit coupling makes to the gap is from HSE06 made self-consistent with it.", "Coordinates of k are in the reciprocal axes of the conventional cell.", "The remaining notes are on the crystal's structure and ground state.", "The ground state's band edges weren't searched for again with spin–orbit coupling, so its gap with that may be too wide. The ground state's two gaps alone don't show whether spin–orbit coupling has inverted the bands."], "caution": "Some of these results are doubtful; see the notes after them.", "values": {"band_gap_eV": 0.39, "gap_type": "direct", "valence_top_at": "Γ", "conduction_bottom_at": "Γ", "least_direct_gap_eV": 0.39, "band_gap_with_spin_orbit_eV": 0.29, "gap_type_with_spin_orbit": "indirect, but nearly direct", "least_direct_gap_with_spin_orbit_eV": 0.3}, "structure": {"cell": {"a": 11.093, "b": 4.527, "c": 11.1, "beta": 109.48}, "sites": [["Sc", "1a", 0, 0, 0], ["Sc", "1a", 0.2469, 0, 0.751], ["Sc", "1a", 0.4964, 0, 0.4941], ["Sc", "1a", 0.7498, 0, 0.2487], ["Sc", "1b", 0.1231, 0.5, 0.3705], ["Sc", "1b", 0.3723, 0.5, 0.1233], ["Sc", "1b", 0.626, 0.5, 0.8759], ["Sc", "1b", 0.8717, 0.5, 0.6233], ["Pd", "1a", 0.2441, 0, 0.9992], ["Pd", "1a", 0.4985, 0, 0.7486], ["Pd", "1a", 0.7424, 0, 0.4928], ["Pd", "1a", 0.9993, 0, 0.2441], ["Pd", "1b", 0.1223, 0.5, 0.6289], ["Pd", "1b", 0.3721, 0.5, 0.3668], ["Pd", "1b", 0.6293, 0.5, 0.1289], ["Pd", "1b", 0.8788, 0.5, 0.879], ["Bi", "1a", 0.4985, 0, 0.9997], ["Bi", "1a", 0.7491, 0, 0.7482], ["Bi", "1a", 0.9977, 0, 0.4976], ["Bi", "1b", 0.3723, 0.5, 0.6217], ["Sb", "1a", 0.2481, 0, 0.2478], ["Sb", "1b", 0.1237, 0.5, 0.8748], ["Sb", "1b", 0.6223, 0.5, 0.3727], ["Sb", "1b", 0.8745, 0.5, 0.1242]], "relaxed_in": "r²SCAN", "starting_structure": "a calculated one from the Open Quantum Materials Database"}, "ground_state": {"method": "r²SCAN", "program": "dft", "energy_above_hull_meV_per_atom": 1, "band_gap_eV": 0.28, "band_gap_with_spin_orbit_eV": 0.21, "magnetic_order": "none"}, "notes_on_the_results": {"notes": ["The conduction bands are as low at the zone-boundary point k = (0, 0.5, 0), to within 0.01 eV.", "In so narrow a gap the coupling may have inverted the bands, which this calculation doesn't check."]}, "run_times": {"this_property": ["HSE06 single point with band energies, 3 runs (24 atoms, 48 k-points): from 78 s (bands at 5 k-points) to 97 s (bands at 4 k-points) on 32 vCPUs, summing to 4.4 min.", "HSE06 single point with band energies, 4 runs (24 atoms): from 46 s (18 k-points, bands at 6 k-points) to 1.9 min (12 k-points, bands at 6 k-points) on 16 vCPUs, summing to 4.9 min.", "HSE06+SOC single point with band energies, 3 runs (24 atoms, 18 k-points): from 5.5 min (bands at 1 k-point) to 9.7 min (bands at 5 k-points) on 32 vCPUs (AMD EPYC), summing to 24 min.", "Together these used 17 vCPU-hours."]}}